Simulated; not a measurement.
{"series": "Capture at the levels of C_Si–Li_i in α-quartz SiO₂", "what_changes": "the charge", "about": "These values are gathered from the members' own records, and the series may have further members that aren't given here. A pair of members is compared in the methods that have both. The methods disagree on it if two put it in opposite orders, each by more than any stated margin, and it's otherwise too close to tell if one is within that margin. Signs are counted likewise. A percentage is null where the mean size is within the margin. Agreement between methods doesn't show that they're right.", "quantities": [{"quantity": "the level above the valence band, in eV", "methods_and_checks": ["DFT, in supercells of 120 to 224 sites, with the screened hybrid HSE06, r²SCAN with 1/ε∞ of exact exchange (DD-r²SCAN), the middle-range hybrid HISS and plain r²SCAN. Each has its own band edges and its own curves, along the line between the two charges' minima. A small v is a vacancy. HSE06's levels passed their lab check, missing 55 measured ones, mostly in Si, Ge and GaN, by 0.13 eV on average (10% of the gap), while HISS's and r²SCAN's failed it. HSE06's differences within a host missed by 0.14 eV, nearly their own mean size, its only three in oxides were about 0.4 eV too shallow, and no gate oxide or silicon nitride was checked."], "members": [{"member": "(+1/0)", "note": "Its own record has further notes. In C_Si–Li_i(0), C has left its site.", "HSE06": 5.68, "DD-r²SCAN": 7.22, "HISS": 6.39, "r²SCAN": 4.61}, {"member": "(0/-1)", "note": "Its own record has further notes. In C_Si–Li_i(0), C has left its site. In C_Si–Li_i(-1), C has left its site.", "HSE06": 5.87, "DD-r²SCAN": 7.7, "HISS": 6.71, "r²SCAN": 4.88}], "agreement": {"margin": 0.03, "all methods": {"on_each_member's_sign": {"agree": 2, "disagree": 0}, "on_each_pair's_order": {"disagree": 0}}, "DD-r²SCAN against HSE06": {"on_each_member's_sign": {"agree": 2, "disagree": 0}, "on_each_pair's_order": {"disagree": 0}, "mean_difference": 1.69, "mean_absolute_difference_as_percent_of_the_mean_size": 29.2, "mean_absolute_difference_in_changes_between_members_as_percent_of_their_mean_size": 152.6}, "HISS against HSE06": {"on_each_member's_sign": {"agree": 2, "disagree": 0}, "on_each_pair's_order": {"disagree": 0}, "mean_difference": 0.775, "mean_absolute_difference_as_percent_of_the_mean_size": 13.4, "mean_absolute_difference_in_changes_between_members_as_percent_of_their_mean_size": 68.4}, "r²SCAN against HSE06": {"on_each_member's_sign": {"agree": 2, "disagree": 0}, "on_each_pair's_order": {"disagree": 0}, "mean_difference": -1.03, "mean_absolute_difference_as_percent_of_the_mean_size": 17.8, "mean_absolute_difference_in_changes_between_members_as_percent_of_their_mean_size": 42.1}}}, {"quantity": "the mean of the two charges' relaxation energies, in eV", "methods_and_checks": ["DFT, in supercells of 120 to 224 sites, with the screened hybrid HSE06, r²SCAN with 1/ε∞ of exact exchange (DD-r²SCAN), the middle-range hybrid HISS and plain r²SCAN. Each has its own band edges and its own curves, along the line between the two charges' minima. A small v is a vacancy. These missed their lab check: 20 in HSE06, mostly in GaN, were too large by 0.17 eV on average (53% of their mean), as an offset and not a factor, though changes within a host were good to 28%."], "members": [{"member": "(+1/0)", "note": "Its own record has further notes. In C_Si–Li_i(0), C has left its site. HSE06's, DD-r²SCAN's, HISS's and r²SCAN's rest on an extended curve."}, {"member": "(0/-1)", "note": "Its own record has further notes. In C_Si–Li_i(0), C has left its site. In C_Si–Li_i(-1), C has left its site.", "HSE06": 2.75, "DD-r²SCAN": 3.02, "HISS": 2.98, "r²SCAN": 2.54}]}, {"quantity": "the classical barrier to capturing an electron, in eV, where the level is in the gap and the curves give one under 2.5", "methods_and_checks": ["DFT, in supercells of 120 to 224 sites, with the screened hybrid HSE06, r²SCAN with 1/ε∞ of exact exchange (DD-r²SCAN), the middle-range hybrid HISS and plain r²SCAN. Each has its own band edges and its own curves, along the line between the two charges' minima. A small v is a vacancy. These missed their lab check: half of 16 in HSE06 were 0.12 to 2.3 eV where the measured activation energy is under 0.09, so a high one doesn't show that the real capture is slow."], "members": [{"member": "(+1/0)", "note": "Its own record has further notes. In C_Si–Li_i(0), C has left its site. HSE06's is 0.2 to 0.4, by where the extension begins. r²SCAN's rests on an extended curve."}, {"member": "(0/-1)", "note": "Its own record has further notes. In C_Si–Li_i(0), C has left its site. In C_Si–Li_i(-1), C has left its site.", "HSE06": 0.07, "DD-r²SCAN": 0.04, "HISS": 0.02}]}, {"quantity": "the classical barrier to capturing a hole, in eV, where the level is in the gap and the curves give one under 2.5", "methods_and_checks": ["DFT, in supercells of 120 to 224 sites, with the screened hybrid HSE06, r²SCAN with 1/ε∞ of exact exchange (DD-r²SCAN), the middle-range hybrid HISS and plain r²SCAN. Each has its own band edges and its own curves, along the line between the two charges' minima. A small v is a vacancy. These missed their lab check: half of 16 in HSE06 were 0.12 to 2.3 eV where the measured activation energy is under 0.09, so a high one doesn't show that the real capture is slow."], "members": [{"member": "(+1/0)", "note": "Its own record has further notes. In C_Si–Li_i(0), C has left its site."}, {"member": "(0/-1)", "note": "Its own record has further notes. In C_Si–Li_i(0), C has left its site. In C_Si–Li_i(-1), C has left its site. HSE06's is not found, as too few points count."}]}]}